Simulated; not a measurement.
{"formula": "Hf2RhIrAs2", "space_group": "Pm", "property": "point defect", "of": {"defect": "As vacancy", "site": ["As", "1b", 0.6249, 0.5, 0.3752]}, "method": {"name": "r²SCAN supercell at one k-point, searched from several starting structures in PBEsol, corrected for its size, and set against HSE06's band edges", "program": "VASP 6.6.1, with our DFT code for the band edges and the permittivity, and pydefect 0.10.1 for the correction"}, "notes": ["The remaining notes are on the crystal's structure and ground state.", "The ground state's band edges weren't searched for again with spin–orbit coupling, so its gap with that may be too wide. The ground state's two gaps alone don't show whether spin–orbit coupling has inverted the bands."], "caution": "Some of these results are doubtful; see the notes after them.", "values": {"host_band_gap_eV": 0.56, "stable_charges": [1, 0], "transition_levels": [{"charges": "+1/0", "above_valence_band_eV": 0.45, "below_conduction_band_eV": 0.11}], "formation_energy_with_fermi_level_at_valence_band_top_eV": {"+1": 3.25, "0": 3.7, "-1": 4.4}, "formation_energy_with_fermi_level_in_mid_gap_eV": 3.53, "growth_for_these_energies": {"favours_the_defect": "most", "chemical_potentials_from_elements_at_0_K_eV": {"As": -0.9}, "in_equilibrium_with": ["solid HfIrAs (structure by analogy)", "solid HfIr (structure by analogy)"]}, "opposite_growth": {"chemical_potentials_from_elements_at_0_K_eV": {"As": -0.48}, "in_equilibrium_with": ["solid HfIrAs (structure by analogy)", "solid HfAs from the Materials Project", "solid IrAs₂ from the Materials Project"], "adds_to_formation_energy_eV": 0.41}, "unpaired_electrons": {"+1": 0, "0": 1}}, "structure": {"cell": {"a": 7.436, "b": 4.293, "c": 14.236, "beta": 100.03}, "sites": [["Hf", "1a", 0, 0, 0], ["Hf", "1a", 0.2478, 0, 0.7499], ["Hf", "1a", 0.4981, 0, 0.5008], ["Hf", "1a", 0.7495, 0, 0.2484], ["Hf", "1b", 0.0023, 0.5, 0.5011], ["Hf", "1b", 0.2491, 0.5, 0.2484], ["Hf", "1b", 0.5, 0.5, 0.0011], ["Hf", "1b", 0.7522, 0.5, 0.7512], ["Rh", "1a", 0.1869, 0, 0.5631], ["Rh", "1a", 0.6876, 0, 0.0611], ["Rh", "1a", 0.9374, 0, 0.8135], ["Rh", "1b", 0.1862, 0.5, 0.0614], ["Ir", "1a", 0.4377, 0, 0.3128], ["Ir", "1b", 0.438, 0.5, 0.8132], ["Ir", "1b", 0.6882, 0.5, 0.5628], ["Ir", "1b", 0.9372, 0.5, 0.3131], ["As", "1a", 0.125, 0, 0.3754], ["As", "1a", 0.3744, 0, 0.124], ["As", "1a", 0.6254, 0, 0.8753], ["As", "1a", 0.8756, 0, 0.6258], ["As", "1b", 0.1244, 0.5, 0.8752], ["As", "1b", 0.3746, 0.5, 0.6255], ["As", "1b", 0.6249, 0.5, 0.3752], ["As", "1b", 0.8745, 0.5, 0.1241]], "relaxed_in": "r²SCAN", "starting_structure": "a calculated one from the Open Quantum Materials Database"}, "ground_state": {"method": "r²SCAN", "program": "our DFT code", "energy_above_hull_meV_per_atom": 0, "magnetic_order": "none"}, "notes_on_the_results": {"notes": ["Charges from +3 to −3 were calculated, in a supercell of 96 atoms whose images lie 11.4 Å apart. There, at one mean-value k-point, away from Γ, VASP relaxed 19 defect structures with PBEsol, and then, with r²SCAN, the best at each charge that the defect held. A relaxation stops, often at its first step in the second functional, once it is predicted to gain under 4 meV more in the first or 8 meV in the second, and that gain is counted. One that runs out of steps may have up to 50 meV left. The size correction (after Kumagai and Oba) uses a static permittivity of 20, from our DFT code's perturbation theory with r²SCAN. That functional gives this crystal a direct gap of only 0.24 eV, so the permittivity is a rough one, from a coarse k-mesh that avoids the points of high symmetry. Of three sites it is on the one that is lowest at a charge of +1, by 0.00 and 0.07 eV in PBEsol. Its other charges were started only there, and on another site its levels may differ. Of the eight sites that As has, only three were calculated.", "Aligned by the mean electrostatic potential, HSE06's valence-band top lies 0.16 eV below r²SCAN's, and its conduction-band bottom 0.18 eV above r²SCAN's, whose gap is 0.22 eV with the supercell's settings. These values leave out spin–orbit coupling, which narrows the ground state's gap by 0.08 eV. Unless it is said below, a deep level stays put while those edges move, so its depth changes by that edge's shift.", "No negative state was found to be stable in the gap (though the crossing (0/−1) lies only 0.14 eV inside the conduction band).", "At a charge of +1, its 4 nearest Ir (at first 2.63 Å away) move about 0.05 Å outwards, and its 6 nearest Hf (at first 3.05 Å away) move by under 0.05 Å on average. At a charge of 0, with one unpaired electron and 57% of the atoms' spin on four Hf and one Ir, its 4 nearest Ir (at first 2.63 Å away) move about 0.1 Å outwards, and its 6 nearest Hf (at first 3.05 Å away) move by under 0.05 Å on average.", "These numbers aren't settled, and are only for information. With the Fermi level at the valence-band top, the formation energy came out at 5.45 eV at a charge of −2 and 6.60 eV at −3.", "The remaining notes are on the crystal's structure and ground state.", "In r²SCAN, a gap as narrow as this crystal's is often half the real one, or less."], "on_the_method": {"known_error": "This sort of defect wasn't checked systematically, but donors' levels deeper than 0.1 eV were 0.4 eV from measured ones on average, and anion vacancies' 0.6 eV; formation energies were 0.5 eV off for Schottky and Frenkel pairs, nearly all in halides, and a like calculation of neutral oxygen vacancies was 0.8 eV off."}}, "run_times": {"this_property": ["Our DFT code, r²SCAN single point (24 atoms, 24 k-points): 35 s on 4 vCPUs (AMD EPYC).", "Our DFT code, HSE06 single point with band energies, 2 runs (24 atoms, 40 k-points): 13 min (bands at 5 k-points) and 13 min (bands at 2 k-points) on 32 vCPUs (AMD EPYC).", "Our DFT code, r²SCAN single point with band energies (24 atoms, 40 k-points, bands at 4 k-points): 55 s on 4 vCPUs (AMD EPYC).", "Our DFT code, r²SCAN DFPT permittivity and Born charges with their ground state (24 atoms, 18 k-points): 15 min on 16 vCPUs (AMD EPYC).", "Our DFT code, r²SCAN DFPT Γ-point phonons with their ground state (24 atoms, 18 k-points): 3.0 h on 16 vCPUs (AMD EPYC).", "pydefect, finite-size charge corrections, 21 runs: 2 to 4 s each on 4 vCPUs, summing to 55 s.", "Its runs, timed or not, include those on the perfect crystal, and any on an element, but not those behind its hull of competing phases."]}}